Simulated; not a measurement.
{"formula": "Cu2FeF6", "space_group": "P2_1/c", "property": "electric field gradients and quadrupole couplings", "method": {"name": "r²SCAN+U (U = 3 eV on Cu and 2.5 eV on Fe)", "program": "dft", "known_error": "In our tests on 74 crystals, none a known magnet or with a U, 83 quadrupole couplings lay typically 10% from the measured ones, but small ones can be far off, and in four salts with nearly degenerate d orbitals Fe's Mössbauer splittings were mostly 1.6 to 3 times too large."}, "notes": ["The gradients are for atoms at rest. Vzz is the tensor's principal value of largest size. A coupling is the size of eQVzz/h, for the isotope's tabulated quadrupole moment Q (Stone, IAEA, INDC(NDS)-0833, 2021). A site's number counts its element's sites in the structure's order.", "The gradients are those of the magnetic state, whose order, uneven filling of the orbitals or slight distortion can give a site a gradient or an asymmetry that the structure's symmetry forbids. Where it makes a site's atoms differ, the largest is given. An NQR line leaves out the hyperfine field of that order, which would split it.", "The remaining notes are on the crystal's structure and ground state.", "In our tests on five chlorides and bromides, the gap in r²SCAN with a U was up to 1.5 eV too narrow. We have tested no fluoride, whose gap may be several eV too narrow.", "r²SCAN+U can choose the wrong magnetic order, or give one to a crystal that really has none.", "Where Cu is beyond divalent, the gap and the moments can be false: r²SCAN with a U gave both to LaCuO₃, whose films are paramagnetic metals (Wang et al., arXiv:2504.07369, 2025).", "With a U, an order of the d orbitals can distort a crystal far more than it really does."], "caution": "The crystal's structure or ground state is in some doubt; see the notes after the results.", "structure": {"cell": {"a": 4.548, "b": 5.715, "c": 9.61, "beta": 118.23}, "sites": [["Cu", "4e", 0.1731, 0.0002, 0.6782], ["Fe", "2a", 0, 0, 0], ["F", "4e", 0.0801, 0.1539, 0.8264], ["F", "4e", 0.1975, 0.6585, 0.004], ["F", "4e", 0.4217, 0.1383, 0.1653]], "relaxed_in": "r²SCAN+U (U = 3 eV on Cu and 2.5 eV on Fe)", "starting_structure": "a calculated one from the Alexandria database"}, "values": {"sites": {"Cu": {"Vzz_1e21_V_per_m2": -21.8, "asymmetry": 0.24, "Vzz_axis": "at 89° to its shortest bond (to F)", "isotope": "63Cu", "quadrupole_coupling_size_MHz": 116, "highest_NQR_line_MHz": 58.4}, "Fe": {"Vzz_1e21_V_per_m2": 15.8, "asymmetry": 0.31}, "F1": {"Vzz_1e21_V_per_m2": 9.28, "asymmetry": 0.77}, "F2": {"Vzz_1e21_V_per_m2": -5.76, "asymmetry": 0.57}, "F3": {"Vzz_1e21_V_per_m2": 9.4, "asymmetry": 0.71}}}, "ground_state": {"method": "r²SCAN+U", "program": "dft", "energy_above_hull_meV_per_atom": 54, "magnetic_order": "antiferromagnetic"}, "notes_on_the_results": {"notes": ["By Löwdin's projections, Cu's d orbitals hold 9.18 electrons, and dxy + dx²−y² − (dxz + dyz)/2 − dz² is −0.75, with z along the axis of Vzz. These counts move charge from anions to cations, so they compare only between sites with like neighbours, and to about 0.03 electron. A positive imbalance makes Vzz more positive, but uneven p orbitals, which aren't counted, often outweigh it.", "The remaining notes are on the crystal's structure and ground state.", "The crystal's relaxation began in space group Pnnm with 18 atoms in the primitive cell, and didn't keep that symmetry.", "The lowest calculated mixture of competing phases rests on the fitted energy of Cu, with which that metal's compounds are usually off by 0.1 eV for each of its atoms, and seldom by over 0.3. Alloys and other metal-rich compounds of Cu are left out in r²SCAN+U, and one of them might lower the mixture.", "The electrons with a U may settle in several states, and this is the lowest that a search found in this cell."]}, "run_times": {"this_property": ["r²SCAN+U single point with electric field gradients (36 atoms, 96 k-points, spin-polarised): 57 s on 16 vCPUs (AMD EPYC).", "r²SCAN+U single point (36 atoms, 96 k-points, spin-polarised): 89 s on 16 vCPUs (AMD EPYC).", "Together these used 39 vCPU-minutes."]}}